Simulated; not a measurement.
{"formula": "GdFe3(BO3)4", "space_group": "R32", "property": "the elastic constants, and the bulk, shear and Young's moduli", "method": {"name": "small strains, starting from the crystal as relaxed in vdW-DF3-opt2", "program": "VASP 6.6.1", "run_in": "vdW-DF3-opt2", "as_run": ["VASP strained the relaxed crystal, in vdW-DF3-opt2."], "in_general": "The cell is strained slightly along each independent direction, its atoms are relaxed, and the elastic constants are read from the stresses, in the ground state's own method and magnetic order. The moduli are Hill's means for a dense polycrystal at 0 K. They say how a perfect crystal gives at first, and nothing of when it yields or breaks. Our DFT code, VASP or ABINIT gives the forces and stresses, and our own scripts fit the constants to them. Outside our DFT code they also relax the atoms, and they correct VASP's stress for its cutoff."}, "notes": ["VASP strained the relaxed crystal, in vdW-DF3-opt2."], "values": {"bulk_modulus_in_GPa": null, "shear_modulus_in_GPa": null, "Young's_modulus_in_GPa": null}, "structure": {"cell": {"a": 9.598, "c": 7.575}, "sites": [["Gd", "3a", 0, 0, 0], ["Fe", "9d", 0.5484, 0, 0], ["B", "3b", 0, 0, 0.5], ["B", "9e", 0.4493, 0, 0.5], ["O", "9e", 0.593, 0, 0.5], ["O", "9e", 0.8559, 0, 0.5], ["O", "18f", 0.0237, 0.2108, 0.1826]], "relaxed_in": "vdW-DF3-opt2", "starting_structure": "a measured one from the Crystallography Open Database"}, "notes_on_the_results": {"notes": ["Stiffness: no result. A strained cell's calculation didn't finish."]}, "run_times": {"this_calculation": ["The learned potential PET-OMat, finite-difference Hessian to precondition DFT's relaxation, 4 runs (40 atoms): 24 to 26 s each on 4 vCPUs (AMD EPYC), summing to 1.7 min.", "VASP, vdW-DF3-opt2 relaxation in a fixed cell for the elastic constants, unfinished (40 atoms, 175 k-points, spin-polarised): 5.0 h on 32 vCPUs (AMD EPYC).", "Together these used 160 vCPU-hours."]}}